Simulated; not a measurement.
{"formula": "Ag3VSe2S2", "space_group": "Cmm2", "property": "Pockels effect", "method": {"name": "r²SCAN perturbation theory for χ⁽²⁾, the Raman tensors and the Born charges, and r²SCAN+rVV10 finite displacements for the vibrations at Γ, in a clamped cell at 0 K and at low optical frequency", "program": "The DFT code, with our own scripts for combining those by Veithen, Gonze and Ghosez's formula", "known_error": "In our tests on three crystals whose gaps in r²SCAN are under 1.5 eV, CdSe's r was 0.9 times the measured one, GaAs's 1.4 times, and CuCl's had the wrong sign."}, "notes": ["r is in Voigt's notation, with x, y and z along a, b and c. Symmetry gives the entries that aren't listed, and all change sign in the inverted crystal.", "Each largest value is over all polarisations of the light and directions of the field. The field's sense, which isn't given, is the one that makes r positive, and its parts' signs follow that.", "A field E changes the refractive index n by −n³rE/2.", "The remaining notes are on the crystal's structure and ground state.", "r²SCAN+rVV10 puts Cu's and Ag's filled d levels too high, so such a compound's gap is typically 0.6 to 1.1 eV too narrow, and can close."], "values": {"largest_r_pm_per_V": 1.31, "largest_n3r_pm_per_V": 18.4, "largest_n3r_over_the_permittivity_along_the_field_pm_per_V": 2.9, "of_the_largest_r": {"light_polarised": "along c", "field": "along c", "electrons_part_pm_per_V": 1.51, "ions_part_pm_per_V": -0.2, "clamped_permittivity_along_the_field": 6.33, "vibrations_that_give_most": [{"frequency_cm-1": 386, "part_pm_per_V": -0.58, "kinetic_energy": "59% on S and 40% on V"}, {"frequency_cm-1": 250, "part_pm_per_V": 0.44, "kinetic_energy": "43% on Se, 28% on S and 26% on V"}, {"frequency_cm-1": 128, "part_pm_per_V": 0.15, "kinetic_energy": "38% on Ag, 34% on Se and 20% on V"}]}, "r_pm_per_V": {"r33": 1.31, "r13": 1.01, "r51": 0.43, "r23": 0.09, "r42": -0.09}, "electrons_parts_pm_per_V": {"r33": 1.51, "r13": 0.53, "r51": 0.53, "r23": 0.09, "r42": 0.09}, "ions_parts_pm_per_V": {"r33": -0.2, "r13": 0.48, "r51": -0.1, "r23": 0.0, "r42": -0.18}, "refractive_indices_for_light_polarised": {"along a": 2.408, "along b": 2.467, "along c": 2.414}}, "structure": {"cell": {"a": 8.184, "b": 8.775, "c": 5.996}, "sites": [["Ag", "2a", 0, 0, 0], ["Ag", "4c", 0.25, 0.25, 0.5033], ["V", "2a", 0, 0, 0.4994], ["Se", "4d", 0.2411, 0, 0.7286], ["S", "4e", 0, 0.2061, 0.2837]], "relaxed_in": "r²SCAN+rVV10", "starting_structure": "a calculated one from the Open Quantum Materials Database"}, "ground_state": {"method": "r²SCAN+rVV10", "program": "dft", "energy_above_hull_meV_per_atom": 102, "magnetic_order": "none"}, "notes_on_the_results": {"notes": ["The electrons' response keeps r²SCAN's own gap, which is about 0.8 eV on its k-mesh, though a mesh can miss the band edges. The cell is clamped, as above its acoustic resonances, so the part that a piezoelectric strain adds is left out.", "The product n³r is largest for about the same light and field as r.", "The ratio of n³r to the clamped permittivity along the field is largest for about the same light and field as r."]}, "run_times": {"this_property": ["r²SCAN DFPT Raman tensors and χ⁽²⁾ with their ground state (8 atoms, 4×4×4 k-mesh, 5×5×5 k-mesh for the density and further k-points of its own for the field's response): 3.0 min on 16 vCPUs (AMD EPYC).", "r²SCAN+rVV10 finite-difference Γ-point phonons with their ground state (8 atoms, 108 k-points): 73 s on 16 vCPUs (AMD EPYC).", "r²SCAN DFPT permittivity and Born charges with their ground state (8 atoms, 108 k-points, further k-points of its own for the field's response): 19 s on 16 vCPUs (AMD EPYC).", "Together these used 72 vCPU-minutes."]}}